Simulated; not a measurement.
{"formula": "AgHg2Br5", "space_group": "Cm", "property": "band gap", "method": {"name": "HSE06, without phonons or spin–orbit coupling, but for the values that name the coupling", "program": "dft", "known_error": "In our tests on 80 compounds of Cu or Ag, HSE06 missed the measured gap by 0.35 eV on average, and was usually too narrow."}, "notes": ["HSE06's band edges were sought on its k-mesh, at points where the ground state's bands lie at or near their edges, and where its own levels pointed to a narrower gap. So a place that symmetry doesn't fix is usually taken from those bands, and is only rough.", "The change that spin–orbit coupling makes to the gap is from HSE06 made self-consistent with it.", "Coordinates of k are in the reciprocal axes of the conventional cell."], "caution": "The crystal's structure or ground state is in some doubt; see the notes after the results.", "values": {"band_gap_eV": 1.93, "gap_type": "indirect", "valence_top_at": "zone-boundary point k = (0.5, 0.5, 0)", "conduction_bottom_at": "Γ", "least_direct_gap_eV": 2.46, "least_direct_gap_at": "near k = (0.39, 0, 0.21)", "band_gap_with_spin_orbit_eV": 1.9, "least_direct_gap_with_spin_orbit_eV": 2.42}, "structure": {"cell": {"a": 12.139, "b": 6.061, "c": 8.487, "beta": 131.05}, "sites": [["Ag", "2a", 0, 0, 0], ["Hg", "2a", 0.185, 0, 0.5668], ["Hg", "2a", 0.6015, 0, 0.7962], ["Br", "2a", 0.1107, 0, 0.7982], ["Br", "2a", 0.2931, 0, 0.3874], ["Br", "2a", 0.4987, 0, 0.9819], ["Br", "2a", 0.7012, 0, 0.6028], ["Br", "2a", 0.8953, 0, 0.1965]], "relaxed_in": "r²SCAN+rVV10", "starting_structure": "a calculated one from the Alexandria database"}, "ground_state": {"method": "r²SCAN+rVV10", "program": "dft", "energy_above_hull_meV_per_atom": 46, "band_gap_eV": 1.22, "band_gap_with_spin_orbit_eV": 1.21, "magnetic_order": "none"}, "notes_on_the_results": {"notes": ["The remaining notes are on the crystal's structure and ground state.", "The crystal's relaxation began in space group P1 with 8 atoms in the primitive cell, and ended within 0.03 Å of the higher symmetry of space group Cm.", "The crystal's strongest bonds, judged by their lengths, formed layers before its relaxation, and now form a three-dimensional network."]}, "run_times": {"this_property": ["HSE06 single point with band energies, 2 runs (8 atoms): 20 s (3×3×3 k-mesh, bands at 2 k-points) and 43 s (80 k-points, bands at 6 k-points) on 16 vCPUs (Intel Xeon).", "HSE06+SOC single point with band energies (8 atoms, 3×3×3 k-mesh, bands at 2 k-points): 3.3 min on 16 vCPUs (Intel Xeon).", "Together these used 70 vCPU-minutes."]}}